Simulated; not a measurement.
{"formula": "Zr8CN2", "space_group": "C2/m", "property": "electric field gradients and quadrupole couplings", "method": {"name": "r²SCAN", "program": "dft", "known_error": "In our tests on 74 crystals, 83 quadrupole couplings of various elements lay typically 10% from the measured ones, and within 25% four times in five, though small ones can be far off."}, "notes": ["The gradients are for atoms at rest. Vzz is the tensor's principal value of largest size. A coupling is the size of eQVzz/h, for the isotope's tabulated quadrupole moment Q (Stone, IAEA, INDC(NDS)-0833, 2021). A site's number counts its element's sites in the structure's order."], "caution": "Some of these results are doubtful; see the notes after them.", "structure": {"cell": {"a": 10.392, "b": 7.702, "c": 4.95, "beta": 90.68}, "sites": [["Zr", "4i", 0.1779, 0, 0.742], ["Zr", "4i", 0.3937, 0, 0.248], ["Zr", "8j", 0.1036, 0.21, 0.2399], ["C", "2a", 0, 0, 0], ["N", "4i", 0.3897, 0, 0.7476]], "relaxed_in": "r²SCAN", "starting_structure": "a calculated one from the Alexandria database"}, "values": {"sites": {"Zr1": {"Vzz_1e21_V_per_m2": -20.0, "asymmetry": 0.27, "isotope": "91Zr", "quadrupole_coupling_size_MHz": 85.1, "highest_NQR_line_MHz": 25.2}, "Zr2": {"Vzz_1e21_V_per_m2": -8.15, "asymmetry": 0.34, "isotope": "91Zr", "quadrupole_coupling_size_MHz": 34.7, "highest_NQR_line_MHz": 10.2}, "Zr3": {"Vzz_1e21_V_per_m2": -13.7, "asymmetry": 0.39, "isotope": "91Zr", "quadrupole_coupling_size_MHz": 58.3, "highest_NQR_line_MHz": 17.0}, "C": {"Vzz_1e21_V_per_m2": -0.44, "asymmetry": 0.44}, "N": {"Vzz_1e21_V_per_m2": 2.83, "asymmetry": 0.18, "Vzz_axis": "along c", "isotope": "14N", "quadrupole_coupling_size_MHz": 1.4, "highest_NQR_line_MHz": 1.11}}}, "ground_state": {"method": "r²SCAN", "program": "dft", "energy_above_hull_meV_per_atom": 80, "magnetic_order": "none"}, "notes_on_the_results": {"notes": ["By Löwdin's projections, N's p orbital along the axis of Vzz holds 1.37 electrons, and the two across it 1.43 each on average. These counts move charge from anions to cations, so they compare only between sites with like neighbours, and to about 0.03 electron. In our tests an imbalance of under 0.2 electron followed the gradient poorly.", "At Zr1, Zr2, Zr3 and C, a coarser mesh of k-points may change the gradient by up to a quarter, or by 0.04 × 10²¹ V/m² where it is small."]}, "run_times": {"this_property": ["r²SCAN single point with electric field gradients, 2 runs (11 atoms): 10 s (480 k-points) and 20 s (924 k-points) on 16 vCPUs (AMD EPYC).", "r²SCAN single point (11 atoms, 480 k-points): 14 s on 16 vCPUs (AMD EPYC).", "Together these used 12 vCPU-minutes."]}}